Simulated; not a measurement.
{"formula": "Ga2SbP", "space_group": "I-42d", "property": "point defect", "of": {"defect": "P vacancy"}, "method": {"name": "r²SCAN supercell at one k-point, searched from several starting structures in PBEsol, corrected for its size, and set against HSE06's band edges", "program": "VASP 6.6.1, with our DFT code for the band edges and the permittivity, and pydefect 0.10.1 for the correction", "known_error": "Seven anion vacancies' levels were 0.6 eV from measured ones on average; formation energies were 0.5 eV off for Schottky and Frenkel pairs, nearly all in halides, and a like calculation of neutral oxygen vacancies was 0.8 eV off."}, "notes": ["The remaining notes are on the crystal's structure and ground state.", "The gap in r²SCAN is typically 20 to 30% too narrow, by our tests.", "With spin–orbit coupling a gap in r²SCAN is usually too narrow, so it needn't be nearer the real one than the gap without."], "caution": "Some of these results are doubtful; see the notes after them.", "values": {"host_band_gap_eV": 1.6, "stable_charges": [1, -1, -2, -3], "transition_levels": [{"charges": "+1/-1", "above_valence_band_eV": 0.42, "below_conduction_band_eV": 1.18}, {"charges": "-1/-2", "above_valence_band_eV": 1.41, "below_conduction_band_eV": 0.19}, {"charges": "-2/-3", "above_valence_band_eV": 1.47, "below_conduction_band_eV": 0.13}], "formation_energy_with_fermi_level_at_valence_band_top_eV": {"+3": 2.14, "+2": 2.07, "+1": 1.71, "0": 2.39, "-1": 2.55, "-2": 3.96, "-3": 5.43}, "formation_energy_with_fermi_level_in_mid_gap_eV": 1.75, "growth_for_these_energies": {"favours_the_defect": "most", "chemical_potentials_from_elements_at_0_K_eV": {"P": -1.05}, "in_equilibrium_with": ["the phases into which the crystal would decompose, in its place", "elemental Ga", "solid GaP from the Materials Project"]}, "opposite_growth": {"chemical_potentials_from_elements_at_0_K_eV": {"P": -0.58}, "in_equilibrium_with": ["the phases into which the crystal would decompose, in its place", "elemental Sb", "solid GaP from the Materials Project", "solid GaSb from the Materials Project"], "adds_to_formation_energy_eV": 0.47}, "unpaired_electrons": {"+1": 0, "-1": 0, "-2": 1, "-3": 0}, "capture_of_a_carrier": {"charge_before": 1, "captures": "electron", "zero_phonon_line_eV": 0.92, "relaxation_energy_eV": 0.37, "mean_phonon_energy_meV": 14, "huang_rhys_factor": 26.9, "classical_barrier_to_nonradiative_capture_eV": 0.2, "emission_peak_if_radiative_eV": 0.55, "emission_width_at_300_K_eV": 0.33}}, "structure": {"cell": {"a": 5.795, "c": 11.494}, "sites": [["Ga", "8d", 0.2872, 0.25, 0.125], ["Sb", "4a", 0, 0, 0], ["P", "4b", 0, 0, 0.5]], "relaxed_in": "r²SCAN", "starting_structure": "a calculated one from the Alexandria database"}, "ground_state": {"method": "r²SCAN", "program": "our DFT code", "energy_above_hull_meV_per_atom": 37, "magnetic_order": "none"}, "notes_on_the_results": {"notes": ["Charges from +3 to −3 were calculated, in a supercell of 48 atoms whose images lie 10.8 Å apart. There, at one mean-value k-point, away from Γ, VASP relaxed 19 defect structures with PBEsol, and then, with r²SCAN, the best at each charge that the defect held. A relaxation stops, often at its first step in the second functional, once it is predicted to gain under 4 meV more in the first or 8 meV in the second, and that gain is counted. One that runs out of steps may have up to 50 meV left. The size correction (after Kumagai and Oba) uses a static permittivity of 14.0.", "Aligned by the mean electrostatic potential, HSE06's valence-band top lies 0.19 eV below r²SCAN's, and its conduction-band bottom 0.19 eV above r²SCAN's, whose gap is 1.21 eV with the supercell's settings. These values leave out spin–orbit coupling, which narrows the ground state's gap by 0.10 eV. Unless it is said below, a deep level stays put while those edges move, so its depth changes by that edge's shift.", "The level (+1/−1) takes more than one electron at once (negative U), and there the charge 0 lies 0.26 eV higher.", "At a charge of +1, its 4 nearest Ga (at first 2.38 Å away) move by up to 0.5 Å outwards and 0.4 Å inwards. At a charge of −1, its 4 nearest Ga (at first 2.38 Å away) move about 0.25 Å inwards. At a charge of −2, with one unpaired electron and 47% of the atoms' spin on two Ga and one Sb, its 4 nearest Ga (at first 2.38 Å away) move about 0.4 Å inwards. At a charge of −3, its 4 nearest Ga (at first 2.38 Å away) move about 0.55 Å inwards.", "At a charge of +3 it or the atoms near it can rearrange, but the best such structure that was found misses being stable by 0.43 eV where it comes nearest: its 4 nearest Ga (at first 2.38 Å away) move about 0.55 Å outwards.", "These energies put the crystal 37 meV per atom above its competing phases of other formulas, so it is taken as level with them, which narrows the chemical potentials' range or fixes them.", "At a charge of +1 the defect can capture an electron from the conduction-band bottom, which frees 0.92 eV. The atoms then move, by 10.5 amu^½ Å in mass-weighted distance, and give 0.37 eV to phonons, so the emission peaks at 0.55 eV. By the forces that set off that motion, the phonons' mean energy is 14 meV, and so the Huang–Rhys factor is 27. That makes the band 0.17 eV wide at half its height in the cold, and 0.33 eV at 300 K. The two states' parabolas cross 0.20 eV up, which is the classical barrier to capture without light. Any error in HSE06's gap passes into these energies. This capture is at the level (+1/0), 0.68 eV above the valence-band top and 0.92 eV below the conduction-band bottom. That isn't among the levels above, since the state at a charge of 0 misses being stable by 0.26 eV where it comes nearest. In that state, with one unpaired electron, its 4 nearest Ga (at first 2.38 Å away) move about 0.25 Å inwards. Stiff modes rule the phonons' mean energy, so the Huang–Rhys factor is a lower bound. In our tests in GaN, this method's emission peaks were 0.15 to 0.9 eV too low.", "That near the conduction-band bottom, and at so high a charge, (−1/−2) and (−2/−3) may not lie in the gap at all, given the error of the correction for the cell's size.", "The size correction reaches 1.5 eV, so the energy at a charge of −3 is less sure. The level (−2/−3) lies inside r²SCAN's own conduction band, and would leave the gap if it moved with that edge to HSE06's. The charge −2 is stable by only 0.03 eV, which is within this method's error, so it may not be stable at all."]}, "run_times": {"this_property": ["Our DFT code, r²SCAN single point (8 atoms, 75 k-points): 10 s on 4 vCPUs (Intel Xeon Platinum 8259CL).", "Our DFT code, HSE06 single point with band energies (8 atoms, 75 k-points, bands at 3 k-points): 62 s on 16 vCPUs (Intel Xeon).", "Our DFT code, r²SCAN single point with band energies (8 atoms, 5×5×5 k-mesh, bands at 4 k-points): 13 s on 4 vCPUs (Intel Xeon Platinum 8259CL).", "Our DFT code, r²SCAN DFPT Γ-point phonons, permittivity and Born charges with their ground state (8 atoms, 147 k-points, 9×9×9 k-mesh for the density and further k-points of its own for the field's response): 66 s on 16 vCPUs (AMD EPYC).", "pydefect, finite-size charge corrections, 23 runs: 2 to 4 s each on 4 vCPUs, summing to 58 s.", "Its runs, timed or not, include those on the perfect crystal, and any on an element, but not those behind its hull of competing phases."]}}